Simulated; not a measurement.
{"formula": "LaRh3As", "space_group": "I4mm", "property": "relaxed structure and formation energy", "method": {"name": "r²SCAN", "program": "dft", "known_error": "On compounds other than oxides and halides in our tests, it missed measured formation enthalpies by 0.06 eV per atom and volumes by 1.6% on average. Its competing phases and elements may have used any of our builds. Put on one zero, their energies agreed within 0.13 meV per atom in nine of ten, but about one magnetic run in fifty ended in another state."}, "notes": ["A learned potential took the relaxation's first steps, and DFT finished it. No distortion of lower symmetry was looked for, except any that an order of spins or orbitals brings, so the crystal may be unstable against one.", "The hull is built from a list of measured and predicted phases of these elements, in the same method. Most of those were relaxed by a learned potential and then loosely by DFT, which in a few left the potential's cell as it was.", "In our tests the cohesive energies of 22 transition metals missed by 0.4 eV per atom on average, and a compound carries its elements' errors in proportion.", "The states at the Fermi level are averaged over about 0.1 eV.", "A label such as Rh1 counts that element's sites, in the structure's order.", "The formation energy is relative to double hcp La, fcc Rh and black As (not its usual form).", "Our list of phases has no other structure of this formula, so none was compared."], "structure": {"cell": {"a": 4.112, "c": 10.771}, "sites": [["La", "2a", 0, 0, 0], ["Rh", "2a", 0, 0, 0.421], ["Rh", "4b", 0, 0.5, 0.2551], ["As", "2a", 0, 0, 0.6394]], "relaxed_in": "r²SCAN", "before_relaxation": {"source": "a guess, made by putting other elements into another crystal's structure, and relaxing or resizing it with learned potentials", "space_group": "I4mm", "cell": {"a": 4.09, "c": 10.77}, "sites": [["La", "2a", 0, 0, 0], ["Rh", "2a", 0, 0, 0.4238], ["Rh", "4b", 0, 0.5, 0.2612], ["As", "2a", 0, 0, 0.6426]]}}, "values": {"formation_energy_eV_per_atom": -0.789, "energy_above_hull_meV_per_atom": 15, "cohesive_energy_eV_per_atom": 5.41, "band_gap_eV": 0.0, "states_at_fermi_level_per_eV_per_atom": 0.54, "unenhanced_sommerfeld_coefficient_mJ_per_K2_per_mol_of_atoms": 1.28, "density_g_per_cm3": 9.53, "volume_Å3_per_atom": 18.22, "magnetic_order": "none", "dimensions_of_bonding": 3, "is_polar": true, "nearest_neighbours_Å": {"Rh–As": 2.35, "La–Rh": 3.03}, "neighbours": {"La": "12 Rh (4 at 3.03, 4 at 3.34 and 4 at 3.43 Å) and 4 As at 3.27 Å [1 more As at 3.88 Å]", "Rh1": "1 As at 2.35 Å, 4 Rh at 2.72 Å and 4 La at 3.03 Å", "Rh2": "2 As at 2.40 Å (118° apart), 6 Rh (2 at 2.72 and 4 at 2.91 Å) and 4 La (2 at 3.34 and 2 at 3.43 Å)", "As": "5 Rh (1 at 2.35 and 4 at 2.40 Å) and 4 La at 3.27 Å"}, "lowest_mixture_of_other_formulas": [{"formula": "LaRh2As", "space_group": "Cmcm", "share_of_atoms": 0.8, "formation_energy_eV_per_atom": -1.006, "structure_is_by_analogy": true}, {"formula": "Rh", "share_of_atoms": 0.2}], "energy_above_that_mixture_meV_per_atom": 15}, "notes_on_the_results": {"notes": ["Through its 4 As, La shares edges with 4 La, and corners with 4 La (La–As–La 125°). That count leaves out Rh.", "The relaxed crystal is itself among the listed phases, one built by analogy with a form of LaRh₃P.", "No lower state came from starting with parallel spins."]}, "run_times": {"relaxation_and_ground_state": ["The learned potential PET-MAD, first guess at the structure, which DFT may not use (5 atoms): 7 s on 4 vCPUs (Intel Xeon).", "r²SCAN single point, 5 runs (5 atoms): from 6 s (400 k-points, light settings) to 17 s (972 k-points) on 4 vCPUs (AMD EPYC), summing to 57 s.", "r²SCAN relaxation (5 atoms, 400 k-points, 6 steps): 21 s on 4 vCPUs (AMD EPYC).", "r²SCAN single point with band energies (5 atoms, 512 k-points, bands at 210 k-points): 17 s on 4 vCPUs (AMD EPYC).", "Together these used 6.8 vCPU-minutes."]}}